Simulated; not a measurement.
{"formula": "MnSn5Se6", "space_group": "C2/m", "property": "Mössbauer parameters", "of": {"nucleus": "119Sn"}, "method": {"name": "r²SCAN+rVV10", "program": "dft", "known_error": "In our tests its isomer shifts missed 27 measured ones by 0.12 mm/s on average, and its splittings were typically a quarter off, and too large for tin(II)."}, "notes": ["The parameters are for atoms at rest. Velocities are for the γ ray of 23.87 keV. The splitting has the sign of eQVzz, for the excited level's tabulated quadrupole moment Q of −132 mb (Stone, IAEA, INDC(NDS)-0833, 2021). A site's number counts its element's sites in the structure's order.", "The hyperfine field rests on the calculated magnetic order, leaves out its orbital and dipolar parts, and isn't given as a value. At Sb in Pd₂MnSb it was 15% too large (Phys. Rev. C 13, OSTI 7362589).", "The isomer shift is against CaSnO₃ or SnO₂, from the density at the nucleus by a straight line that is fitted to the measured shifts of 27 sites. How well it ranks similar crystals hasn't been tested.", "Spin–orbit coupling is left out, which can move the gradients at and beside Sn. In our tests it moved some heavy elements' by next to nothing, and Bi's in Bi₂Se₃ by over half.", "The gradients are those of the magnetic state, whose order, uneven filling of the orbitals or slight distortion can give a site a gradient or an asymmetry that the structure's symmetry forbids.", "The remaining notes are on the crystal's structure and ground state.", "r²SCAN+rVV10 can choose the wrong magnetic order, or give one to a crystal that really has none."], "caution": "The crystal's structure or ground state is in some doubt; see the notes after the results.", "values": {"sites": {"Sn1": {"isomer_shift_mm_per_s": 3.76, "quadrupole_splitting_mm_per_s": -0.4, "Vzz_1e21_V_per_m2": 4.75, "asymmetry": 0.34, "Vzz_axis": "towards a neighbouring Se", "contact_hyperfine_field_T": null}, "Sn2": {"isomer_shift_mm_per_s": 3.7, "quadrupole_splitting_mm_per_s": -0.05, "Vzz_1e21_V_per_m2": 0.59, "asymmetry": 0.69, "Vzz_axis": "at 50° to its shortest bond (to Se)", "contact_hyperfine_field_T": null}, "Sn3": {"isomer_shift_mm_per_s": 3.71, "quadrupole_splitting_mm_per_s": -0.18, "Vzz_1e21_V_per_m2": 2.09, "asymmetry": 0.37, "Vzz_axis": "at 46° to its shortest bond (to Se)", "contact_hyperfine_field_T": null}}, "mean_isomer_shift_mm_per_s": 3.72}, "structure": {"cell": {"a": 7.26, "b": 12.461, "c": 7.258, "beta": 109.3}, "sites": [["Mn", "2a", 0, 0, 0], ["Sn", "2d", 0, 0.5, 0.5], ["Sn", "4g", 0, 0.3294, 0], ["Sn", "4h", 0, 0.1628, 0.5], ["Se", "4i", 0.2331, 0, 0.7523], ["Se", "8j", 0.2316, 0.1549, 0.2314]], "relaxed_in": "r²SCAN+rVV10", "starting_structure": "a calculated one from the Alexandria database"}, "ground_state": {"method": "r²SCAN+rVV10", "program": "dft", "energy_above_hull_meV_per_atom": 61, "magnetic_order": "antiferromagnetic"}, "notes_on_the_results": {"notes": ["At Sn1 the calculation gives a contact hyperfine field of zero.", "At Sn2 the calculation gives a contact hyperfine field of size 0.6 T.", "At Sn3 the calculation gives a contact hyperfine field of zero.", "By Löwdin's projections, Sn1's valence shell holds 1.90 s and 1.71 p electrons, of which the p orbital along the axis of Vzz holds 0.54 electrons, and the two across it 0.59 each on average; Sn2's valence shell holds 1.87 s and 1.76 p electrons, of which the p orbital along the axis of Vzz holds 0.58 electrons, and the two across it 0.59 each on average; Sn3's valence shell holds 1.89 s and 1.74 p electrons, of which the p orbital along the axis of Vzz holds 0.56 electrons, and the two across it 0.59 each on average. These counts move charge from anions to cations, so they compare only between sites with like neighbours, and to about 0.03 electron. In our tests an imbalance of under 0.2 electron followed the gradient poorly. In a few test crystals an s electron was worth about +3.6 mm/s of shift, and a p electron −0.4.", "The remaining notes are on the crystal's structure and ground state.", "Calculated moments can open a gap as narrow as this crystal's in one that is really a metal, as r²SCAN's do in TaSe₂, though a real gap may also be wider."]}, "run_times": {"this_property": ["r²SCAN+rVV10 single point with electric field gradients (24 atoms, 144 k-points, spin-polarised): 73 s on 16 vCPUs (AMD EPYC).", "r²SCAN+rVV10 single point (24 atoms, 144 k-points, spin-polarised): 2.1 min on 16 vCPUs (AMD EPYC).", "Together these used 54 vCPU-minutes."]}}